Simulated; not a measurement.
{"material": "amorphous Sn₃₈Zn₃₆Ga₂₆ oxide", "nominal_atomic_percent": {"Ga": 10.36, "O": 60.16, "Sn": 15.14, "Zn": 14.34}, "how_its_cells_were_made": "The learned potential PET-MAD-S 1.6 cooled 6 melts of about 98 atoms (starting temperature 3200 to 3600 K) at 71 to 79 K/ps, with its pressure corrected to DFT's, to 45% of their starting temperature, and then to 300 K in a few ps. VASP, in r²SCAN+rVV10 without spin, then relaxed each glass's atoms and volume at 0 K. Springs kept the hot anions from pairing. So fast a quench leaves more disorder than a real glass has, and the composition may really crystallise or unmix.", "cell": "Number 6 of 6. One cell's values scatter about the glass's.", "atoms_in_the_cell": {"Ga": 10, "O": 60, "Sn": 15, "Zn": 15}, "structure": {"method": "A learned potential's quench, last relaxed in r²SCAN+rVV10 by our DFT code.", "cubic_cell_side_angstrom": 10.595, "positions_angstrom": {"Ga": [[2.27, 9.06, 6.68], [3.69, 6.46, 2.71], [7.35, 6.3, 7.89], [0.76, 0.98, 2.26], [3.57, 2.01, 3.06], [5.16, 10.54, 6.83], [6.8, 7.87, 5.0], [10.51, 1.49, 8.1], [9.12, 6.43, 2.6], [6.68, 3.2, 5.8]], "O": [[7.39, 2.08, 3.0], [3.03, 2.53, 4.72], [6.99, 0.5, 8.27], [3.07, 7.33, 7.18], [7.64, 7.45, 0.6], [0.7, 0.28, 3.98], [2.79, 5.81, 9.4], [9.86, 2.01, 1.98], [5.87, 4.07, 10.1], [5.63, 4.34, 4.8], [1.53, 1.52, 7.15], [9.96, 9.04, 10.59], [0.74, 5.69, 5.77], [5.2, 5.86, 1.86], [8.36, 3.43, 5.19], [9.9, 10.36, 8.07], [4.76, 3.06, 2.25], [7.59, 7.31, 3.31], [8.84, 0.33, 5.54], [2.26, 9.7, 8.42], [5.54, 6.51, 9.22], [3.78, 0.22, 2.84], [5.03, 7.39, 4.46], [10.38, 7.79, 3.29], [9.13, 2.68, 7.75], [10.2, 6.61, 0.94], [4.38, 1.44, 7.65], [8.81, 5.68, 6.85], [6.27, 6.65, 6.48], [5.29, 8.93, 0.87], [6.51, 9.49, 6.12], [6.01, 1.46, 5.54], [3.1, 8.2, 2.78], [5.03, 9.27, 8.48], [0.41, 3.21, 4.84], [8.67, 8.3, 5.66], [0.61, 4.11, 7.89], [10.01, 4.89, 3.18], [1.97, 2.36, 2.11], [7.55, 10.23, 0.57], [3.22, 2.94, 9.69], [3.83, 0.32, 10.42], [0.37, 4.27, 0.1], [3.62, 4.65, 7.04], [3.65, 9.93, 5.85], [2.71, 8.07, 0.06], [3.12, 5.63, 4.38], [0.68, 8.73, 5.92], [7.79, 4.9, 1.79], [6.42, 3.7, 7.54], [8.58, 2.76, 10.32], [8.2, 5.58, 9.46], [0.93, 1.32, 9.7], [0.27, 6.98, 8.46], [2.16, 5.47, 2.13], [1.35, 10.12, 1.3], [8.08, 8.05, 8.35], [8.62, 10.0, 3.03], [6.12, 9.61, 3.57], [6.11, 1.62, 10.43]], "Sn": [[8.22, 9.78, 7.21], [9.29, 7.37, 9.86], [9.99, 9.4, 4.47], [3.33, 9.57, 1.31], [4.61, 5.86, 5.68], [1.75, 5.72, 7.65], [1.32, 4.85, 3.89], [3.88, 7.7, 9.11], [7.14, 2.55, 8.98], [5.88, 10.3, 10.01], [7.13, 8.85, 1.98], [9.87, 4.1, 6.32], [2.79, 1.1, 8.82], [6.54, 5.76, 0.36], [7.26, 0.53, 4.24]], "Zn": [[3.86, 2.77, 6.35], [10.07, 7.21, 6.57], [0.66, 9.79, 9.53], [1.47, 5.9, 0.38], [9.46, 3.92, 1.26], [0.35, 8.48, 1.6], [8.08, 1.4, 1.2], [1.64, 2.91, 0.27], [6.2, 4.16, 2.88], [9.71, 4.15, 9.25], [1.45, 1.51, 5.24], [9.26, 2.84, 3.62], [4.35, 4.54, 8.95], [4.16, 9.25, 4.1], [4.65, 2.71, 0.44]]}}, "density": {"method": "The volume that VASP's r²SCAN+rVV10 gave after the learned potential's quench.", "known_error": "It was 4% from the measured density (root mean square) in 45 oxide glasses and dense films.", "g_per_cm3": 6.17}, "thermal_conductivity": {"method": "Calculated by the harmonic theory of Allen and Feldman, in r²SCAN+rVV10 without spin, by our plane-wave PAW DFT code. That relaxed the cell's atoms again at its volume, to 0.003 eV/Å, and found its force constants by perturbation theory, at 500 eV and Γ. They were interpolated to 4×4×4 wavevectors, with the long-ranged forces of the Born charges. A mode's diffusivity sums its couplings to the others by the heat flux, and we gave that sum's delta function a Gaussian's standard deviation of 1.1 meV, which is four spacings of the lower half of the modes. The modes have Bose–Einstein statistics, and the structure is frozen at every temperature. Anharmonicity, the long free paths of sound waves, any electrons' heat and a film's interfaces are left out.", "known_error": "It usually reads low, and it failed its check on films. For about 55 bulk oxide glasses at room temperature, it gave a median 0.8 of the measured value, and 0.65 to 1.1 for eight in ten. About a quarter of those were measured as diffusivities, which we multiplied by our own heat capacities. For 19 oxide and nitride films the median was 0.8 too, but that range was 0.5 to 1.6, and it predicted the changes between one laboratory's films no better than assuming none. In–Zn and In–Ga–Zn oxides read 0.45 to 0.75, and no oxide of Hf or Zr could be checked. Other temperatures are nearly unchecked, and the cold values can be much lower still, as Si₃N₄'s was at 100 K.", "at_300_k_w_per_m_k": 0.853, "along_x_y_and_z_at_300_k_w_per_m_k": [0.865, 0.76, 0.932], "by_temperature_w_per_m_k": {"100 K": 0.471, "150 K": 0.625, "200 K": 0.73, "250 K": 0.802, "300 K": 0.853, "400 K": 0.914, "500 K": 0.948, "600 K": 0.967}}, "dielectric_response": {"method": "Perturbation theory in r²SCAN+rVV10 by our DFT code, on a shifted 2×2×2 mesh, with the ions' part from the harmonic modes at Γ. One soft mode can dominate that part in a cell.", "known_error": "These weren't themselves checked against measurements. In 356 oxide cells both constants were a median 2% above those of a method in VASP, whose static constant erred by about 25% against measured oxides. That one was 1.6 to 1.8 times too high for five of nine films with much La or Zr, and only 0.4 to 0.6 of the four highest measured constants, those of Nb₂O₅, SrTa₂O₆, LaLuO₃ and a bismuth borate.", "electronic_dielectric_constant": 4.17, "static_dielectric_constant": 17.0, "mean_born_charges_e": {"Ga": 3.05, "O": -2.07, "Sn": 4.01, "Zn": 2.21}}, "run_times": ["r²SCAN+rVV10 relaxation, perturbation theory with a field and Allen–Feldman sums in our DFT code (100 atoms): 549 s on 16 vCPUs (AMD EPYC)."]}